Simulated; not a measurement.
{"material": "Au(001) on TiO₂-ended BaTiO₃(001) (cubic perovskite structure)", "family": "metal films on oxides and halides", "design": {"metal": "Au(001)", "substrate": "BaTiO3(001):TiO2"}, "interface": "Au(001) on TiO₂-ended BaTiO₃(001) (cubic perovskite structure)", "metal_structure": "fcc", "model": "A clean film on a clean face, at 0 K. It is strained to a common cell with at least six of its atoms to a layer, and never to a smaller one or a multiple of that, even where the two lattices match, so it usually meets the face at many different sites. The work of adhesion is the work to part them, or twice the metal's surface energy if that is less. The contact angle follows from it by the Young–Dupré equation.", "method": "r²SCAN+rVV10 with PAW at 450 eV, in the DFT code. The learned potential PET-MAD searched for the face's reconstruction and the film's placing, and DFT relaxed the lowest that it found, with the ceramic's lower half held and the film's outer layers rigid. There is no dipole correction. Each material's crystal and surface energy, and an insulator's band edges, were calculated once beforehand, and aren't among this design's timed runs.", "check_against_measurements": {"summary": "The work of adhesion was compared with published wetting, mostly read at second hand (Harding 1970, Ogino 1973, Li 1992, Gladkikh 2015, and others). Nearly all is of liquid drops, whose works were divided by 0.78, the median ratio of the liquids' measured tensions to the calculated surface energies. On 46 pairs, changes were 0.73 J/m² off, against 0.84 for predicting none, but changes of substrate alone were no better than predicting none, and Fe, Co and Ni on silica came out about 1 J/m² too low. So the least change is supported only for a change of metal. A single contact angle, fitted to all pairs, does better, at 0.60. Pairs that reacted in the laboratory were left out, though some are allowed here, such as Ti on MgO. The angle was not scored, and the height and the barrier are unchecked. Three pairs that were found later, on Y₂O₃ and BaTiO₃, were missed by 0.4 to 0.6 J/m², and leave those figures nearly as they are. Only 16 of the listed crystals were compared, so the rest are unchecked, as are films of Sb, Bi and compounds.", "properties": {"work of adhesion": {"bar": "missed, with an error in a change of 0.73 J/m² where at most 0.45 was allowed, and 73% of signs right where 80% were needed", "least_change_taken_as_resolved": "0.8 J/m²"}}, "failed": {"a work of adhesion's change between two substrates": "an error in a change of 0.68 J/m², against a bar of 0.45 and 0.60 for predicting no change"}}, "warnings": ["A barrier below about 1 eV may be no barrier at all, since r²SCAN's Fermi level stops near its own conduction edge, which lies up to 0.8 eV below HSE06's.", "There is no Hubbard U, and no spin unless the metal is a magnet, so electrons that pass to the oxide's cations are poorly described."], "work_of_adhesion_J_per_m2": 1.0, "work_to_part_J_per_m2": 1.0, "work_to_part_before_sides_relax_J_per_m2": 1.1, "work_to_part_by_PET_MAD_J_per_m2": 0.46, "given_back_as_sides_relax_J_per_m2": {"film": 0.03, "ceramic": 0.07}, "contact_angle_degrees": 107, "metal_surface_energy_J_per_m2": 1.39, "ceramic_surface_energy_mean_of_both_faces_J_per_m2": 1.28, "first_layer_above_highest_ceramic_atom_angstrom": 2.44, "first_layer_to_nearest_ceramic_atom": {"Au–Ba": {"least_angstrom": 4.54, "mean_angstrom": 4.73, "film_atoms": 9, "film_atoms_near_the_least": 7, "near_means_within_angstrom": 0.35}, "Au–O": {"least_angstrom": 2.4, "mean_angstrom": 2.76, "film_atoms": 9, "film_atoms_near_the_least": 4, "near_means_within_angstrom": 0.35}, "Au–Ti": {"least_angstrom": 2.82, "mean_angstrom": 3.09, "film_atoms": 9, "film_atoms_near_the_least": 5, "near_means_within_angstrom": 0.35}}, "in_the_top_angstrom_of_a_cell_of_the_bare_face": "2 O and 1 Ti", "area_angstrom2": 79.3, "film_principal_strains": [0.0238, 0.0238], "angle_as_laid_between_film_shortest_in_plane_bond_and_face_shortest_repeat_degrees": 26.6, "k_mesh": [3, 3, 1], "electron_barrier_with_HSE06_edges_eV": 0.34, "ceramic_HSE06_gap_on_its_mesh_eV": 3.25, "barrier_range_over_the_middle_atoms_eV": 0.47, "barrier_definition": "The bulk's HSE06 conduction edge, lined up on the electrostatic potential at the slab's middle atoms, less the slab's r²SCAN+rVV10 Fermi level. The range is the span of those atoms' line-ups. That span is between single sites of a thin, relaxed slab, and isn't the mean's error. In 173 test designs the innermost atoms alone moved the mean by at most about 0.25 eV.", "bulk_HSE06_and_r2SCAN_edges_seconds_on_16_CPUs": 14, "structure_relaxed_by_PET_MAD": {"cell_angstrom": [[3.982, 7.965, 0.0], [-7.965, 3.982, 0.0], [0.0, 0.0, 29.576]], "elements": ["Ba", "Ba", "Ba", "Ba", "Ba", "O", "O", "O", "O", "O", "Ti", "Ti", "Ti", "Ti", "Ti", "O", "O", "O", "O", "O", "O", "O", "O", "O", "O", "Ba", "Ba", "Ba", "Ba", "Ba", "O", "O", "O", "O", "O", "Ti", "Ti", "Ti", "Ti", "Ti", "O", "O", "O", "O", "O", "O", "O", "O", "O", "O", "Ba", "Ba", "Ba", "Ba", "Ba", "O", "O", "O", "O", "O", "Ti", "Ti", "Ti", "Ti", "Ti", "O", "O", "O", "O", "O", "O", "O", "O", "O", "O", "Au", "Au", "Au", "Au", "Au", "Au", "Au", "Au", "Au", "Au", "Au", "Au", "Au", "Au", "Au", "Au", "Au", "Au", "Au", "Au", "Au", "Au", "Au", "Au", "Au", "Au", "Au", "Au", "Au", "Au", "Au", "Au", "Au", "Au", "Au", "Au"], "positions_angstrom": [[-3.976, 3.989, 5.522], [-3.976, 7.972, 5.522], [-7.959, 3.989, 5.522], [0.006, 3.989, 5.522], [0.006, 7.972, 5.522], [-1.995, 5.97, 5.5], [-1.995, 9.952, 5.5], [-5.978, 5.97, 5.5], [1.987, 5.97, 5.5], [-1.995, 1.987, 5.5], [-1.978, 5.988, 7.386], [-1.978, 9.97, 7.386], [-5.96, 5.988, 7.386], [2.004, 5.988, 7.386], [-1.978, 2.006, 7.386], [-3.99, 5.969, 7.413], [-3.99, 9.952, 7.413], [-0.008, 1.987, 7.413], [-0.008, 5.969, 7.413], [-0.008, 9.952, 7.413], [-1.995, 3.974, 7.413], [-1.995, 7.957, 7.413], [-5.978, 3.974, 7.413], [-5.978, 7.957, 7.413], [1.987, 7.957, 7.413], [-3.982, 3.982, 9.457], [-3.982, 7.965, 9.457], [0.0, 0.0, 9.457], [-0.0, 3.982, 9.457], [-0.0, 7.965, 9.457], [-1.991, 5.974, 9.457], [-1.991, 9.956, 9.457], [-5.974, 5.974, 9.457], [1.991, 5.974, 9.457], [-1.991, 1.991, 9.457], [-1.931, 5.907, 11.404], [-1.932, 9.883, 11.415], [-5.915, 5.908, 11.407], [2.047, 5.911, 11.381], [-1.929, 1.919, 11.408], [-4.028, 6.01, 11.458], [-4.046, 9.988, 11.455], [-0.05, 2.022, 11.454], [-0.045, 6.006, 11.459], [-4.033, 2.014, 11.454], [-2.012, 4.039, 11.456], [-2.021, 8.018, 11.454], [-6.002, 4.048, 11.454], [1.96, 4.049, 11.459], [1.964, 8.012, 11.459], [-3.97, 3.957, 13.467], [-3.968, 7.961, 13.506], [-3.965, 11.933, 13.499], [0.026, 3.967, 13.506], [0.003, 7.94, 13.512], [-1.996, 5.999, 13.486], [-2.043, 9.994, 13.454], [-5.996, 6.027, 13.479], [1.968, 5.996, 13.548], [-2.017, 2.001, 13.468], [-1.977, 5.861, 15.371], [-1.894, 9.887, 15.363], [-5.876, 5.88, 15.369], [2.038, 5.938, 15.409], [-1.915, 1.937, 15.359], [-4.028, 6.015, 15.43], [-4.08, 10.084, 15.555], [-0.091, 2.026, 15.421], [-0.089, 5.99, 15.55], [-4.066, 2.056, 15.406], [-2.049, 4.043, 15.423], [-2.048, 8.075, 15.419], [-5.998, 4.079, 15.422], [1.983, 4.073, 15.554], [1.883, 8.049, 15.523], [-2.788, 6.72, 18.057], [-0.165, 5.44, 17.932], [-5.481, 7.983, 17.921], [-4.138, 4.062, 18.087], [-1.492, 2.759, 18.101], [-6.804, 5.406, 18.084], [-1.458, 9.373, 18.147], [1.223, 8.097, 17.959], [-4.061, 10.67, 17.924], [-3.535, 8.713, 19.986], [-0.752, 7.368, 20.0], [1.859, 6.06, 19.923], [-4.813, 6.093, 20.006], [-2.119, 4.77, 20.016], [0.521, 3.48, 19.987], [-6.159, 3.406, 20.023], [-3.444, 2.067, 20.039], [-0.817, 0.698, 19.992], [-2.808, 6.735, 22.026], [-0.153, 5.408, 22.026], [-5.462, 8.063, 22.026], [-4.135, 4.08, 22.026], [-1.48, 2.753, 22.026], [-6.79, 5.408, 22.026], [-1.48, 9.39, 22.026], [1.175, 8.063, 22.026], [-4.135, 10.718, 22.026], [-3.471, 8.727, 24.076], [-0.816, 7.399, 24.076], [1.838, 6.072, 24.076], [-4.799, 6.072, 24.076], [-2.144, 4.744, 24.076], [0.511, 3.417, 24.076], [-6.126, 3.417, 24.076], [-3.471, 2.089, 24.076], [-0.816, 0.762, 24.076]]}, "structure_relaxed_by_DFT": {"cell_angstrom": [[3.982, 7.965, 0.0], [-7.965, 3.982, 0.0], [0.0, 0.0, 29.576]], "elements": ["Ba", "Ba", "Ba", "Ba", "Ba", "O", "O", "O", "O", "O", "Ti", "Ti", "Ti", "Ti", "Ti", "O", "O", "O", "O", "O", "O", "O", "O", "O", "O", "Ba", "Ba", "Ba", "Ba", "Ba", "O", "O", "O", "O", "O", "Ti", "Ti", "Ti", "Ti", "Ti", "O", "O", "O", "O", "O", "O", "O", "O", "O", "O", "Ba", "Ba", "Ba", "Ba", "Ba", "O", "O", "O", "O", "O", "Ti", "Ti", "Ti", "Ti", "Ti", "O", "O", "O", "O", "O", "O", "O", "O", "O", "O", "Au", "Au", "Au", "Au", "Au", "Au", "Au", "Au", "Au", "Au", "Au", "Au", "Au", "Au", "Au", "Au", "Au", "Au", "Au", "Au", "Au", "Au", "Au", "Au", "Au", "Au", "Au", "Au", "Au", "Au", "Au", "Au", "Au", "Au", "Au", "Au"], "positions_angstrom": [[-3.976, 3.989, 5.522], [-3.976, 7.972, 5.522], [-7.959, 3.989, 5.522], [0.006, 3.989, 5.522], [0.006, 7.972, 5.522], [-1.995, 5.97, 5.5], [-1.995, 9.952, 5.5], [-5.978, 5.97, 5.5], [1.987, 5.97, 5.5], [-1.995, 1.987, 5.5], [-1.978, 5.988, 7.386], [-1.978, 9.97, 7.386], [-5.96, 5.988, 7.386], [2.004, 5.988, 7.386], [-1.978, 2.006, 7.386], [-3.99, 5.969, 7.413], [-3.99, 9.952, 7.413], [-0.008, 1.987, 7.413], [-0.008, 5.969, 7.413], [-0.008, 9.952, 7.413], [-1.995, 3.974, 7.413], [-1.995, 7.957, 7.413], [-5.978, 3.974, 7.413], [-5.978, 7.957, 7.413], [1.987, 7.957, 7.413], [-3.982, 3.982, 9.457], [-3.982, 7.965, 9.457], [0.0, 0.0, 9.457], [0.0, 3.982, 9.457], [0.0, 7.965, 9.457], [-1.991, 5.974, 9.457], [-1.991, 9.956, 9.457], [-5.974, 5.974, 9.457], [1.991, 5.974, 9.457], [-1.991, 1.991, 9.457], [-1.93, 5.913, 11.404], [-1.931, 9.888, 11.412], [-5.912, 5.914, 11.408], [2.049, 5.918, 11.38], [-1.928, 1.927, 11.406], [-4.029, 6.007, 11.449], [-4.045, 9.986, 11.445], [-0.051, 2.02, 11.447], [-0.045, 6.004, 11.452], [-4.036, 2.014, 11.446], [-2.014, 4.031, 11.448], [-2.022, 8.011, 11.446], [-6.004, 4.042, 11.447], [1.958, 4.045, 11.45], [1.962, 8.007, 11.449], [-3.973, 3.961, 13.468], [-3.973, 7.964, 13.506], [-3.97, 11.94, 13.5], [0.023, 3.97, 13.509], [0.002, 7.947, 13.511], [-2.002, 5.999, 13.465], [-2.048, 9.992, 13.438], [-6.0, 6.028, 13.46], [1.968, 6.002, 13.528], [-2.022, 1.997, 13.456], [-1.97, 5.872, 15.355], [-1.9, 9.888, 15.349], [-5.876, 5.88, 15.359], [2.035, 5.943, 15.387], [-1.919, 1.949, 15.354], [-4.036, 6.011, 15.409], [-4.077, 10.084, 15.525], [-0.096, 2.022, 15.4], [-0.086, 5.982, 15.509], [-4.072, 2.052, 15.385], [-2.05, 4.044, 15.402], [-2.046, 8.062, 15.393], [-6.001, 4.074, 15.398], [1.984, 4.075, 15.521], [1.872, 8.044, 15.519], [-2.799, 6.731, 17.995], [-0.182, 5.469, 17.888], [-5.516, 7.969, 17.871], [-4.149, 4.062, 18.02], [-1.486, 2.775, 18.053], [-6.82, 5.41, 18.027], [-1.467, 9.368, 18.088], [1.245, 8.114, 17.873], [-4.044, 10.646, 17.868], [-3.536, 8.706, 19.915], [-0.746, 7.377, 19.92], [1.86, 6.062, 19.814], [-4.813, 6.087, 19.913], [-2.128, 4.772, 19.922], [0.515, 3.478, 19.925], [-6.158, 3.408, 19.932], [-3.449, 2.06, 19.94], [-0.821, 0.694, 19.911], [-2.805, 6.73, 21.876], [-0.15, 5.403, 21.876], [-5.46, 8.058, 21.876], [-4.133, 4.075, 21.876], [-1.478, 2.748, 21.876], [-6.788, 5.403, 21.876], [-1.478, 9.385, 21.876], [1.177, 8.058, 21.876], [-4.133, 10.713, 21.876], [-3.469, 8.722, 23.926], [-0.814, 7.394, 23.926], [1.841, 6.067, 23.926], [-4.796, 6.067, 23.926], [-2.142, 4.739, 23.926], [0.514, 3.412, 23.926], [-6.124, 3.412, 23.926], [-3.469, 2.084, 23.926], [-0.814, 0.757, 23.926]]}, "run_times": ["search of a film's placings with PET-MAD (111 atoms): 117 s on 16 vCPUs (Intel Xeon).", "r²SCAN+rVV10 relaxation of a slab, 5 runs (36 to 111 atoms): 99 to 964 s each on 16 vCPUs (Intel Xeon).", "r²SCAN+rVV10 levels of a slab (111 atoms): 106 s on 16 vCPUs (AMD EPYC)."]}